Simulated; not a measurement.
{"defect": "interstitial O", "place": "3.1 Å into the amorphous SiO₂ from interface 1, the Si face, (0001), of 4H-SiC under SiO₂", "stack": "SiO₂ on the polar faces of 4H-SiC", "series": ["interstitial O in a stack of SiO₂ on the polar faces of 4H-SiC, by its depth at interface 1, the Si face, (0001), of 4H-SiC under SiO₂"], "model": "The clean cell has 282 atoms and is 11.1 × 11.1 Å in the plane. It repeats 15 Å of 4H-SiC and 11 Å of amorphous SiO₂, with no vacuum. In the plane the 4H-SiC has r²SCAN's lattice constant (a = 3.078 Å). The film is one small, fully bonded network of about 2.2 g/cm³, which stands in for the glass. Interface 1 has 11 Si–O bonds to the film, with one C adatom on three Si. Interface 2 has eight C–Si and three C–O bonds to the film. The cell is one of 48 networks that were annealed by switching bonds under a model of springs, with eight H atoms on chosen sorts of site. The learned potential PET-MAD relaxed the lowest, and r²SCAN chose among eight for a low energy, a clean gap, a small field in the channel and a usual density. The cell was aged until 47 anneals and pushes with PET-MAD proposed nothing that r²SCAN put 0.01 eV lower. r²SCAN then relaxed its atoms and its period. A real interface has many local structures, and this is only one.", "method": "Plane-wave PAW DFT in our DFT code, with waves that fade out about a cutoff of 510 eV and end at 561, the one k-point (¼, ¼, ¼) and 0.01 eV of Gaussian smearing. The meta-GGA r²SCAN and the screened hybrid HSE06 each relaxed all the atoms, at a fixed lattice. The learned potential PET-MAD, which knows no charge, relaxed 76 starts near this site and proposed 32 forms. Rough neutral single points, and then the relaxed states' orbitals, suggested which charges could be stable with the Fermi level between about -1.6 and 4.7 eV on HSE06's scale below. No charge past ±4 was tried, nor past ±2 in a cell that differs from the clean one only by an O atom or an added H. r²SCAN relaxed the likeliest forms, and some that were built by rule, with the charge +1, 0, −1 or −2. In each charge that it held, it also relaxed any new form among the lowest two that another learned potential found from those forms and 32 or more distortions. That search had two rounds, whose starts and forms are counted together, repeats included. The second had more and other distortions, and handed up to twice as many forms to r²SCAN. HSE06 relaxed the lowest of them and further starts, with the charge 0, −1 or −2. Each charge's lowest state was then solved again, in every functional, with a free spin and a search for lower electronic states. A charge counts only if it stays at the defect. Its periodic images are removed by this study's own solution of Komsa and Pasquarello's model, with a Gaussian charge and a fitted dipole between layers of calculated permittivity, lined up at the far atoms. As a check, HSE06 relaxed each state again in a cell of twice the area, without that search. A layer's band edges are calculated apart, in the same functional on a k-mesh, and lined up by the potential at its inner atoms. They are the bulk material's, and lack a thin layer's confinement, though a monolayer's are those of the lone sheet. A crystal's have r²SCAN's shift from spin–orbit coupling, which nothing else has, and a glass's lie in the tails of its bands. No energy has vibrations or temperature.", "known_errors": "Against 10 measured levels of dangling bonds at Si and SiC under SiO₂, HSE06 was 0.58 eV off on average (28% of the gap). That failed our check, as it did no better between like cases than predicting no change. On Si its +1/0 levels were on average 0.31 eV too low (28%), and its 0/−1 levels 0.13 eV too high (12%). On SiC those of a C adatom over a second-layer C, which may not be the measured centre, were 2.01 eV too high (62%). On the hollow site, which was tried afterwards, its +1/0 level was 0.43 eV too low (13%), and its 0/−1 level 0.92 eV too high (28%). Against 46 measured levels of main-group defects in bulk crystals, placed in the middle of such stacks' channels, HSE06 gave a value for 43, and was 0.13 eV off on average (7% of the gap). That missed our marks, but beat predicting no change between like cases. Against 24 measured levels of transition metals placed likewise, HSE06 was 0.18 eV off on average (13% of the gap). That passed our check. Against 9 measured levels in insulators, which are less surely assigned, HSE06 gave a value for 7, and was 0.54 eV off on average (8% of the insulator's calculated gap), mostly too low. That missed our marks, but beat predicting no change between like cases. Against 36 measured valence offsets at insulators, HSE06 was 0.73 eV off on average (36% of their size), mostly too low. That missed our marks, but beat predicting no change between like cases. HSE06's isotropic hyperfine couplings were a median of 22% from 9 measured ones. That missed our marks, but beat predicting no change between like cases. This stack's HSE06 barrier for holes from 4H-SiC into amorphous SiO₂, at its (0001) face, is 0.64 eV (23%) under the median of 4 laboratories' measurements, which span 1.1 eV. This stack's HSE06 barrier for electrons from the valence edge of 4H-SiC into amorphous SiO₂, at its (0001) face, is 0.72 eV (12%) under one laboratory's measurement. A 4×4 k-mesh moved r²SCAN's formation energies of seven defects by up to 0.03 eV (about 1%) in a stack on Si that is 12 Å wide, and a Si vacancy's by 0.18 eV (about 5%) in one of 11 Å. The search for forms had one round unless the method says two, and it can miss a lower one, above all in a glass. After one round, a harder search put some charge over 0.1 eV lower in r²SCAN in 18 of 70 random defects, by 0.55 eV on average (19% of those formation energies) and up to 1.3. After two, a third round did so in 8 of 50 others, by 0.47 eV on average (23% of those formation energies) and up to 1.0. A state with fewer than two unpaired electrons had our DFT code's light search for lower electronic states, and its standard one lowered none of 180 such states. In 139 defects, VASP's r²SCAN levels on the same structures differed by 0.02 eV on average (0.8% of the first layer's HSE06 gap).", "notes": ["The defect may have further levels in its own layer's wider gap, since a charge whose orbital lies in the bands of 4H-SiC can't be kept on it here."], "conventions": "Edges, levels and orbitals count from each functional's own valence edge of 4H-SiC, where that layer comes nearest to the defect. A formation energy has the Fermi level there, and exchanges atoms with O₂ molecules. Atoms keep their numbers in the clean stack. The near atoms' places count from the defect's centre, with z across the layers. Each is at its periodic image nearest that, so a bond may cross the cell's edge. An IAO charge is an atom's charge in our DFT code's intrinsic atomic orbitals. A distortion includes any shift of whole layers against each other, which so small a cell can exaggerate.", "band_edges_eV": {"HSE06": {"4H-SiC": {"valence": 0.0, "conduction": 3.13}, "amorphous SiO₂": {"valence": -2.3, "conduction": 5.18}}, "HISS": {"4H-SiC": {"valence": 0.0, "conduction": 3.67}, "amorphous SiO₂": {"valence": -2.66, "conduction": 5.89}}, "TASK": {"4H-SiC": {"valence": 0.0, "conduction": 2.96}, "amorphous SiO₂": {"valence": -2.12, "conduction": 6.37}}, "r²SCAN": {"4H-SiC": {"valence": 0.0, "conduction": 2.6}, "amorphous SiO₂": {"valence": -1.87, "conduction": 4.49}}, "G₀W₀ from HSE06, in the bulk crystal, on HSE06's scale, with no like correction to the defect's levels": {"known_error": "G₀W₀'s edges aren't shown to be better than the hybrids'. It has no vertex terms or vibrations, its gap of Si is 1.41 eV, or 26% over the 1.12 measured at room temperature, and a start from r²SCAN made seven crystals' gaps 6 to 15% narrower.", "4H-SiC": {"valence": -0.68, "conduction": 3.01}}}, "lowest held charges as the Fermi level rises through the gap of 4H-SiC": {"HSE06": ["0", "−2"], "HISS": ["0", "−2"], "TASK": ["0", "−1", "−2"], "r²SCAN": ["0", "−2"]}, "charge_transition_levels": [{"charges": "0/−1", "eV": {"HSE06": 1.64, "HISS": 2.2, "TASK": 0.64}, "against 4H-SiC": {"in the gap": ["HSE06", "HISS", "TASK"]}, "in_HSE06": {"both_charges_can_be_the_lowest": false, "mass_weighted_distortion_angstrom_root_u": 11.0, "note": "The two charges differ in their bonds, so the distortion and any relaxation energy include that rebonding, which may have a barrier.", "from the edges of 4H-SiC, eV": {"over_valence": 1.64, "under_conduction": 1.49}, "from the edges of amorphous SiO₂, eV": {"over_valence": 3.94, "under_conduction": 3.53}, "eV in a cell of twice the area": 1.64}}, {"charges": "0/−2", "eV": {"HSE06": 1.4, "HISS": 1.79, "TASK": 0.68, "r²SCAN": 0.86}, "against 4H-SiC": {"in the gap": ["HSE06", "HISS", "TASK", "r²SCAN"]}, "in_HSE06": {"both_charges_can_be_the_lowest": true, "mass_weighted_distortion_angstrom_root_u": 13.1, "note": "The two charges differ in their bonds, so the distortion and any relaxation energy include that rebonding, which may have a barrier.", "from the edges of 4H-SiC, eV": {"over_valence": 1.4, "under_conduction": 1.73}, "from the edges of amorphous SiO₂, eV": {"over_valence": 3.7, "under_conduction": 3.78}, "eV in a cell of twice the area": 1.37}}, {"charges": "−1/−2", "eV": {"HSE06": 1.16, "HISS": 1.38, "TASK": 0.72}, "against 4H-SiC": {"in the gap": ["HSE06", "HISS", "TASK"]}, "in_HSE06": {"both_charges_can_be_the_lowest": false, "mass_weighted_distortion_angstrom_root_u": 8.1, "note": "The two charges differ in their bonds, so the distortion and any relaxation energy include that rebonding, which may have a barrier.", "from the edges of 4H-SiC, eV": {"over_valence": 1.16, "under_conduction": 1.98}, "from the edges of amorphous SiO₂, eV": {"over_valence": 3.45, "under_conduction": 4.02}, "eV in a cell of twice the area": 1.11}}], "U = E(q+1) + E(q−1) − 2E(q), in eV, by q": {"−1": {"HSE06": -0.48, "HISS": -0.82, "TASK": 0.08}}, "charge_states": [{"charge": "0", "formation_energy_eV": {"HSE06": 1.92, "HISS": 1.85, "r²SCAN": 1.84}, "in_HSE06": {"net_spin_moment_mu_B": 0, "atoms": [{"atom": "O283", "bonds_angstrom": {"O232": 1.43, "Si215": 1.65}, "bond_angles_degrees": [106.9], "iao_charge": -0.5}, {"atom": "Si215", "bonds_angstrom": {"O253": 1.584, "O278": 1.603, "O250": 1.611, "O283": 1.65}, "bond_angles_degrees": [99.6, 108.7, 109.0, 109.7, 113.2, 116.2], "iao_charge": 1.84, "iao_charge_in_the_clean_stack": 1.83}, {"atom": "O232", "bonds_angstrom": {"O283": 1.43, "Si199": 1.659}, "bond_angles_degrees": [106.4], "iao_charge": -0.48, "iao_charge_in_the_clean_stack": -0.92}], "new_bonds_angstrom": {"Si215–O283": 1.65, "O232–O283": 1.43}, "broken_bonds_angstrom": {"Si215–O232": 2.48}, "largest_move_of_a_host_atom_angstrom": {"within 5 Å": 0.68, "beyond": 0.34}, "included_correction_for_periodic_images_eV": 0.0, "near_atoms_angstrom": {"O283": [0.0, 0.0, 0.0], "O232": [-0.33, 1.39, 0.01], "Si215": [1.52, -0.12, -0.64], "Si199": [-0.52, 1.82, 1.6], "O250": [1.96, -1.54, -0.01], "O272": [0.07, 0.66, 2.54], "O253": [1.41, -0.25, -2.21], "O278": [2.46, 1.13, -0.28], "O238": [-1.91, 0.37, -2.15], "Si197": [-0.31, -0.87, 2.86], "O254": [0.61, -2.0, 2.17], "Si218": [1.24, -2.7, 0.89], "O239": [-1.85, -1.07, 2.37], "O267": [-3.23, -0.23, 0.08], "O280": [-2.1, 1.99, 1.8], "Si217": [-2.93, -1.4, 1.2], "O235": [0.1, -3.51, 0.1]}}, "change of HSE06's formation energy in a cell of twice the area, eV": -0.01, "higher_forms_without_the_electronic_search": {"r²SCAN": [{"eV_higher": 0.12, "net_spin_moment_mu_B": 0, "new_bonds_angstrom": {"Si215–O283": 1.65, "O250–O283": 1.47}, "broken_bonds_angstrom": {"Si215–O250": 2.55}}, {"eV_higher": 0.38, "net_spin_moment_mu_B": 0, "new_bonds_angstrom": {"Si219–O283": 1.67, "O238–O283": 1.46}, "broken_bonds_angstrom": {"Si219–O238": 2.53}}, {"eV_higher": 0.43, "net_spin_moment_mu_B": 0, "new_bonds_angstrom": {"Si199–O283": 1.66, "O232–O283": 1.47}, "broken_bonds_angstrom": {"Si199–O232": 2.27}}, {"eV_higher": 0.72, "net_spin_moment_mu_B": 0, "new_bonds_angstrom": {"Si199–O283": 1.64, "O232–O283": 1.45}, "broken_bonds_angstrom": {"Si199–O232": 2.7}}]}}, {"charge": "−1", "formation_energy_eV": {"HSE06": 3.57, "HISS": 4.05}, "in_HSE06": {"net_spin_moment_mu_B": 1, "atoms": [{"atom": "O283", "bonds_angstrom": {"Si220": 1.778, "Si217": 1.86}, "bond_angles_degrees": [106.8], "iao_charge": -0.68}, {"atom": "O236", "bonds_angstrom": {"Si217": 1.699, "Si220": 1.745}, "bond_angles_degrees": [116.0], "iao_charge": -0.72, "iao_charge_in_the_clean_stack": -0.92}], "new_bonds_angstrom": {"Si217–O283": 1.86, "Si220–O283": 1.78}, "largest_move_of_a_host_atom_angstrom": {"within 5 Å": 0.58, "beyond": 0.07}, "hirshfeld_spins": {"O283": 0.54, "O236": 0.41}, "hyperfine_couplings_MHz": [{"atom": "O283", "isotope": "O-17", "isotropic": -18.2, "principal_values": [-213.9, 79.1, 80.1]}, {"atom": "O236", "isotope": "O-17", "isotropic": -8.2, "principal_values": [-162.5, 68.7, 69.1]}, {"atom": "Si220", "isotope": "Si-29", "isotropic": 61.4, "principal_values": [56.4, 63.0, 64.7]}, {"atom": "Si217", "isotope": "Si-29", "isotropic": 55.4, "principal_values": [50.9, 56.9, 58.6]}], "localised_orbitals": [{"eV": -1.29, "spin": "up", "filling": 1.0, "share_on_the_near_atoms": 0.59, "largest_shares": {"O283": 0.26, "O236": 0.25}}, {"eV": -1.01, "spin": "up", "filling": 1.0, "share_on_the_near_atoms": 0.67, "largest_shares": {"O283": 0.38, "O267": 0.1, "O235": 0.06}}, {"eV": -0.67, "spin": "down", "filling": 1.0, "share_on_the_near_atoms": 0.83, "largest_shares": {"O283": 0.51, "O236": 0.09, "O267": 0.08}}, {"eV": 2.93, "spin": "down", "filling": 0.0, "share_on_the_near_atoms": 0.98, "largest_shares": {"O283": 0.52, "O236": 0.4}}], "included_correction_for_periodic_images_eV": 0.18, "near_atoms_angstrom": {"O232": [0.03, 0.87, -0.01], "Si215": [1.33, 0.07, -0.57], "O250": [1.57, -1.36, 0.15], "Si199": [-0.33, 1.56, 1.41], "O283": [-1.37, -1.66, 0.08], "O253": [1.2, -0.22, -2.14], "O272": [0.06, 0.47, 2.52], "O278": [2.58, 1.08, -0.39], "O238": [-1.94, 0.39, -2.13], "Si218": [1.09, -2.71, 0.94], "O280": [-1.89, 1.96, 1.53], "Si197": [-0.41, -1.01, 2.95], "O254": [0.45, -2.22, 2.34], "O267": [-3.39, -0.26, 0.11], "O239": [-1.96, -1.16, 2.53], "Si217": [-2.87, -1.46, 1.16], "Si220": [-1.38, -3.34, -0.51], "O235": [0.09, -3.69, 0.15], "O236": [-2.77, -3.03, 0.5]}}, "change of HSE06's formation energy in a cell of twice the area, eV": -0.01}, {"charge": "−2", "formation_energy_eV": {"HSE06": 4.72, "HISS": 5.43, "r²SCAN": 3.55}, "in_HSE06": {"net_spin_moment_mu_B": 0, "atoms": [{"atom": "O283", "bonds_angstrom": {"Si219": 1.61, "Si220": 1.738}, "bond_angles_degrees": [119.8], "iao_charge": -0.96}, {"atom": "Si219", "bonds_angstrom": {"O283": 1.61, "O267": 1.626, "O238": 1.629, "O225": 1.658}, "bond_angles_degrees": [101.5, 105.6, 107.4, 109.6, 111.9, 120.2], "iao_charge": 1.77, "iao_charge_in_the_clean_stack": 1.8}, {"atom": "O279", "bonds_angstrom": {"Si166": 1.555}, "iao_charge": -0.97, "iao_charge_in_the_clean_stack": -0.89}], "new_bonds_angstrom": {"Si219–O283": 1.61, "Si220–O283": 1.74}, "broken_bonds_angstrom": {"Si219–O279": 3.07}, "largest_move_of_a_host_atom_angstrom": {"within 5 Å": 1.08, "beyond": 0.14}, "localised_orbitals": [{"eV": -0.01, "spin": "both", "filling": 1.0, "share_on_the_near_atoms": 0.55, "largest_shares": {"O283": 0.28, "O241": 0.12, "O236": 0.05}}], "included_correction_for_periodic_images_eV": 0.61, "near_atoms_angstrom": {"O232": [0.08, 0.86, 0.04], "Si215": [1.38, 0.09, -0.57], "O250": [1.66, -1.34, 0.15], "Si199": [-0.33, 1.56, 1.44], "O283": [-1.21, -1.6, -0.82], "O253": [1.23, -0.19, -2.14], "O272": [0.0, 0.47, 2.58], "Si219": [-2.49, -0.7, -1.2], "O278": [2.63, 1.1, -0.4], "O238": [-1.91, 0.53, -2.1], "Si218": [1.12, -2.69, 0.89], "O280": [-1.89, 1.96, 1.53], "O267": [-3.13, -0.41, 0.26], "Si197": [-0.38, -1.04, 2.98], "O254": [0.49, -2.18, 2.29], "O239": [-1.94, -1.26, 2.62], "O235": [0.07, -3.58, 0.1], "Si220": [-1.4, -3.31, -0.6], "Si217": [-2.98, -1.6, 1.37], "O225": [-3.52, -1.57, -2.17], "O279": [-4.71, 1.22, -2.09], "Si166": [-4.69, 1.27, -3.65]}}, "change of HSE06's formation energy in a cell of twice the area, eV": -0.06, "higher_forms_without_the_electronic_search": {"r²SCAN": [{"eV_higher": 0.09, "net_spin_moment_mu_B": 0, "new_bonds_angstrom": {"Si174–O283": 1.74, "Si219–O283": 1.63}, "broken_bonds_angstrom": {"Si219–O279": 3.2}}, {"eV_higher": 0.28, "net_spin_moment_mu_B": 0, "new_bonds_angstrom": {"Si194–O250": 1.71, "Si215–O283": 1.6, "Si218–O283": 1.81}, "broken_bonds_angstrom": {"Si215–O250": 2.57}}, {"eV_higher": 0.32, "net_spin_moment_mu_B": 0, "new_bonds_angstrom": {"Si199–O283": 1.75, "Si217–O283": 1.66}}, {"eV_higher": 0.69, "net_spin_moment_mu_B": 0, "new_bonds_angstrom": {"Si217–O283": 1.77, "Si220–O283": 1.73}}, {"eV_higher": 0.92, "net_spin_moment_mu_B": 0, "new_bonds_angstrom": {"Si215–O283": 1.94, "Si219–O283": 1.62}, "broken_bonds_angstrom": {"Si219–O279": 3.26}}]}}], "to_add_to_HSE06's_formation_energies_eV": {"with O from amorphous SiO₂ that is in equilibrium with the element Si": 4.29}, "charges_tried_and_not_held": {"r²SCAN": {"+1": "a hole lay in the stack's own filled states, wholly or in part", "−1": "a hole lay in the stack's own filled states, wholly or in part"}}, "agreement_of_the_functionals": {"formation_energies_of_one_sign": "3 of 3"}, "run_times": ["r²SCAN relaxation in our DFT code, 17 runs (282 to 283 atoms): 48 to 697 s each on 16 vCPUs (AMD EPYC, AMD EPYC 9755, Intel Xeon, Intel Xeon 6975P-C).", "search of the defect's forms with the learned potential PET-MAD, 2 runs (283 atoms): 719 to 858 s each on 16 vCPUs (AMD EPYC).", "r²SCAN single point with a search for lower states in our DFT code, 3 runs (282 to 283 atoms): 100 to 242 s each on 16 vCPUs (AMD EPYC, Intel Xeon).", "r²SCAN rough single points on the proposed forms in our DFT code, 5 runs (283 atoms): 103 to 200 s each on 16 vCPUs (AMD EPYC, Intel Xeon 6975P-C, Intel Xeon Platinum 8375C).", "relaxations with a learned potential, and not DFT, 4 runs (283 atoms): 7 to 16 s each on one shared H100.", "HSE06 relaxation in our DFT code, 2 runs (282 to 283 atoms): 221 to 4,744 s each on 16 vCPUs (AMD EPYC).", "HSE06 single point with a search for lower states in our DFT code (282 atoms): 29 s on one H200.", "HSE06 relaxation in our DFT code, 5 runs (283 to 565 atoms): 14 to 57 s each on one H100.", "HSE06 single point with a search for lower states in our DFT code, 4 runs (283 atoms): 536 to 4,465 s each on 32 vCPUs (AMD EPYC, Intel Xeon).", "HISS single point with a search for lower states in our DFT code, 3 runs (283 atoms): 607 to 834 s each on 32 vCPUs (AMD EPYC).", "HISS single point with a search for lower states in our DFT code (282 atoms): 53 s on one H200.", "TASK single point with a search for lower states in our DFT code, 4 runs (282 to 283 atoms): 84 to 325 s each on 16 vCPUs (AMD EPYC, Intel Xeon).", "HSE06 relaxation in our DFT code (564 atoms): 32 s on one H200."]}